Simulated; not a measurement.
{"material": "amorphous Ba₀.₇Mg₀.₃O₁ on 4H-SiC", "family": "amorphous insulators on GaN and silicon carbide", "design": {"channel": "4H-SiC", "host": "Ba", "guest": "Mg", "share": 0.3, "nitrogen": 0}, "what": "one periodic stack of amorphous Ba₀.₇Mg₀.₃O₁ and 4H-SiC(0001), with two interfaces", "formula": "Ba32Mg14C120H24O58Si120", "method": "Quenched from the melt with the learned potential PET-MAD, and partly relaxed in r²SCAN with the channel's inner planes held. The barriers use this stack's line-up, HSE06 edges for the channel, and dielectric-dependent PBE0 edges for the vibrating glass. The channel is two mirrored halves, whose backs are capped with hydrogen and face each other across a gap.", "check_against_measurements": {"summary": "Barriers for holes were compared with 18 photoemission values from three groups, mostly of simple oxides on GaN. A change of insulator within one group's values was 0.63 eV off, against 1.03 eV for predicting no change, but among the metal oxides alone it was hardly better than predicting no change. Barriers for electrons failed the same check (1.6 eV off, no better than no change), and oxynitrides, the interface's own dipole and the other properties are unchecked.", "properties": {"barrier for holes": {"bar": "missed, with an error in a change of 0.63 eV, where 0.5 was allowed and predicting no change gives 1.03", "least_change_taken_as_resolved": "0.65 eV"}}, "failed": {"barrier for electrons": "an error in a change of 1.63 eV, against a bar of 0.50 and 1.60 for predicting no change"}}, "known_limit": "Against 12 measured cases on GaN and SiC, ten of this method's conduction edges were within about 0.8 eV, as often high as low. MgO's was about 3 eV too low, and that of an oxide of Al and Ti 1.5 eV too high. So a change in the barrier for electrons between insulators was no better than predicting none.", "caveats": ["By our own rule, a cell is partly crystallised if its cations' strongest Bragg peak is over half a perfect crystal's. Glassy ones have 0.15 to 0.4 of it, and some lie between.", "The hybrid's gaps of these glasses can miss those of real films by about 2 eV either way. Silica's is 9.9 eV against a measured 8.9 (Afanas'ev and Stesmans, 2000), and MgO's barriers on GaN are 2.3 eV for holes and 0.1 for electrons, against a measured 1.2 and 2.8 (Supardan and colleagues, 2019)."], "quench_ps": 13.8, "partly_crystallised": false, "strongest_bragg_peak_of_the_cations": 0.299, "barriers_ev": {"electrons": 0.273, "holes": 0.789}, "r2scan_gap_at_one_k_point_ev": 0.837, "largest_force_left_ev_angstrom": 0.095, "structure_from_learned_potential": {"lattice_angstrom": [[9.228, 5.328, 0.0], [-9.228, 5.328, 0.0], [0.0, 0.0, 52.566]], "sites_fractional": [["Si", 0.9962, 0.5001, 0.5222], ["Si", 0.1715, 0.8379, 0.5235], ["Si", 0.9977, 0.9983, 0.523], ["Si", 0.1648, 0.3342, 0.5212], ["Si", 0.3336, 0.669, 0.5218], ["Si", 0.3318, 0.1679, 0.522], ["Si", 0.4978, 0.5005, 0.5118], ["Si", 0.6621, 0.8312, 0.5226], ["Si", 0.5042, 0.0028, 0.5226], ["Si", 0.6673, 0.3345, 0.5222], ["Si", 0.8315, 0.6652, 0.5229], ["Si", 0.8342, 0.1662, 0.5226], ["C", 0.1661, 0.6683, 0.5103], ["C", 0.3361, 0.0037, 0.5101], ["C", 0.1649, 0.1663, 0.5101], ["C", 0.3305, 0.5008, 0.5086], ["C", 0.4994, 0.834, 0.5098], ["C", 0.4984, 0.3325, 0.5092], ["C", 0.6664, 0.6679, 0.5092], ["C", 0.8313, 0.997, 0.5102], ["C", 0.6687, 0.1687, 0.5099], ["C", 0.8315, 0.5007, 0.5097], ["C", 0.0005, 0.8331, 0.511], ["C", 0.9993, 0.3341, 0.5097], ["Si", 0.1664, 0.6676, 0.4741], ["Si", 0.3334, 0.0001, 0.474], ["Si", 0.1654, 0.1656, 0.4738], ["Si", 0.3316, 0.5002, 0.4723], ["Si", 0.5, 0.8343, 0.4738], ["Si", 0.4997, 0.3317, 0.4726], ["Si", 0.6682, 0.6684, 0.4727], ["Si", 0.8329, 0.9997, 0.4741], ["Si", 0.6675, 0.167, 0.474], ["Si", 0.8337, 0.5002, 0.4738], ["Si", 0.0005, 0.8332, 0.4744], ["Si", 0.9991, 0.333, 0.4738], ["C", 0.1667, 0.5, 0.4616], ["C", 0.3333, 0.8333, 0.4616], ["C", 0.1667, 1.0, 0.4616], ["C", 0.3333, 0.3333, 0.4616], ["C", 0.5, 0.6667, 0.4616], ["C", 0.5, 0.1667, 0.4616], ["C", 0.6667, 0.5, 0.4616], ["C", 0.8333, 0.8333, 0.4616], ["C", 0.6667, 1.0, 0.4616], ["C", 0.8333, 0.3333, 0.4616], ["C", 0.0, 0.6667, 0.4616], ["C", 0.0, 0.1667, 0.4616], ["Si", 0.1667, 0.5, 0.4255], ["Si", 0.3333, 0.8333, 0.4255], ["Si", 0.1667, 1.0, 0.4255], ["Si", 0.3333, 0.3333, 0.4255], ["Si", 0.5, 0.6667, 0.4255], ["Si", 0.5, 0.1667, 0.4255], ["Si", 0.6667, 0.5, 0.4255], ["Si", 0.8333, 0.8333, 0.4255], ["Si", 0.6667, 1.0, 0.4255], ["Si", 0.8333, 0.3333, 0.4255], ["Si", 0.0, 0.6667, 0.4255], ["Si", 0.0, 0.1667, 0.4255], ["C", 0.1667, 0.6667, 0.4135], ["C", 0.3333, 0.0, 0.4135], ["C", 0.1667, 0.1667, 0.4135], ["C", 0.3333, 0.5, 0.4135], ["C", 0.5, 0.8333, 0.4135], ["C", 0.5, 0.3333, 0.4135], ["C", 0.6667, 0.6667, 0.4135], ["C", 0.8333, 0.0, 0.4135], ["C", 0.6667, 0.1667, 0.4135], ["C", 0.8333, 0.5, 0.4135], ["C", 0.0, 0.8333, 0.4135], ["C", 0.0, 0.3333, 0.4135], ["Si", 0.1667, 0.6667, 0.3776], ["Si", 0.3333, 0.0, 0.3776], ["Si", 0.1667, 0.1667, 0.3776], ["Si", 0.3333, 0.5, 0.3776], ["Si", 0.5, 0.8333, 0.3776], ["Si", 0.5, 0.3333, 0.3776], ["Si", 0.6667, 0.6667, 0.3776], ["Si", 0.8333, 0.0, 0.3776], ["Si", 0.6667, 0.1667, 0.3776], ["Si", 0.8333, 0.5, 0.3776], ["Si", 0.0, 0.8333, 0.3776], ["Si", 0.0, 0.3333, 0.3776], ["C", 1.0, 0.5, 0.3658], ["C", 0.1667, 0.8333, 0.3658], ["C", 0.0, 0.0, 0.3658], ["C", 0.1667, 0.3333, 0.3658], ["C", 0.3333, 0.6667, 0.3658], ["C", 0.3333, 0.1667, 0.3658], ["C", 0.5, 0.5, 0.3658], ["C", 0.6667, 0.8333, 0.3658], ["C", 0.5, 1.0, 0.3658], ["C", 0.6667, 0.3333, 0.3658], ["C", 0.8333, 0.6667, 0.3658], ["C", 0.8333, 0.1667, 0.3658], ["Si", 1.0, 0.5, 0.3297], ["Si", 0.1667, 0.8333, 0.3297], ["Si", 0.0, 0.0, 0.3297], ["Si", 0.1667, 0.3333, 0.3297], ["Si", 0.3333, 0.6667, 0.3297], ["Si", 0.3333, 0.1667, 0.3297], ["Si", 0.5, 0.5, 0.3297], ["Si", 0.6667, 0.8333, 0.3297], ["Si", 0.5, 1.0, 0.3297], ["Si", 0.6667, 0.3333, 0.3297], ["Si", 0.8333, 0.6667, 0.3297], ["Si", 0.8333, 0.1667, 0.3297], ["C", 0.1667, 0.6667, 0.3177], ["C", 0.3333, 0.0, 0.3177], ["C", 0.1667, 0.1667, 0.3177], ["C", 0.3333, 0.5, 0.3177], ["C", 0.5, 0.8333, 0.3177], ["C", 0.5, 0.3333, 0.3177], ["C", 0.6667, 0.6667, 0.3177], ["C", 0.8333, 0.0, 0.3177], ["C", 0.6667, 0.1667, 0.3177], ["C", 0.8333, 0.5, 0.3177], ["C", 0.0, 0.8333, 0.3177], ["C", 0.0, 0.3333, 0.3177], ["H", 0.1667, 0.6667, 0.2974], ["H", 0.3333, 0.0, 0.2974], ["H", 0.1667, 0.1667, 0.2974], ["H", 0.3333, 0.5, 0.2974], ["H", 0.5, 0.8333, 0.2974], ["H", 0.5, 0.3333, 0.2974], ["H", 0.6667, 0.6667, 0.2974], ["H", 0.8333, 0.0, 0.2974], ["H", 0.6667, 0.1667, 0.2974], ["H", 0.8333, 0.5, 0.2974], ["H", 0.0, 0.8333, 0.2974], ["H", 0.0, 0.3333, 0.2974], ["Si", 0.0008, 0.5007, 0.0082], ["Si", 0.1664, 0.8338, 0.9984], ["Si", 0.0011, 0.0026, 0.0067], ["Si", 0.1704, 0.343, 0.9991], ["Si", 0.3387, 0.6712, 0.9993], ["Si", 0.3347, 0.1659, 0.9969], ["Si", 0.5, 0.4999, 0.0002], ["Si", 0.668, 0.8363, 0.001], ["Si", 0.5018, 0.0017, 0.9995], ["Si", 0.6656, 0.3287, 0.9975], ["Si", 0.8306, 0.6683, 0.9985], ["Si", 0.8327, 0.1684, 0.9992], ["C", 0.1693, 0.6688, 0.012], ["C", 0.3321, 0.9999, 0.011], ["C", 0.169, 0.1715, 0.0106], ["C", 0.3352, 0.5033, 0.0123], ["C", 0.5013, 0.8356, 0.0125], ["C", 0.5007, 0.3319, 0.0108], ["C", 0.6676, 0.6677, 0.0122], ["C", 0.835, 0.0037, 0.0126], ["C", 0.6683, 0.1681, 0.012], ["C", 0.8322, 0.5012, 0.0109], ["C", 0.9991, 0.8332, 0.0115], ["C", 0.0004, 0.3327, 0.0124], ["Si", 0.1687, 0.6682, 0.0485], ["Si", 0.3336, 0.0006, 0.0471], ["Si", 0.1685, 0.1684, 0.0479], ["Si", 0.3342, 0.501, 0.0478], ["Si", 0.4999, 0.8334, 0.0479], ["Si", 0.5, 0.332, 0.047], ["Si", 0.6664, 0.6665, 0.0478], ["Si", 0.8327, 0.0005, 0.0487], ["Si", 0.6663, 0.1669, 0.0475], ["Si", 0.8314, 0.4996, 0.0481], ["Si", 0.9997, 0.8329, 0.0482], ["Si", 0.0, 0.3326, 0.0487], ["C", 0.1667, 0.5, 0.0598], ["C", 0.3333, 0.8333, 0.0598], ["C", 0.1667, 1.0, 0.0598], ["C", 0.3333, 0.3333, 0.0598], ["C", 0.5, 0.6667, 0.0598], ["C", 0.5, 0.1667, 0.0598], ["C", 0.6667, 0.5, 0.0598], ["C", 0.8333, 0.8333, 0.0598], ["C", 0.6667, 1.0, 0.0598], ["C", 0.8333, 0.3333, 0.0598], ["C", 0.0, 0.6667, 0.0598], ["C", 0.0, 0.1667, 0.0598], ["Si", 0.1667, 0.5, 0.0958], ["Si", 0.3333, 0.8333, 0.0958], ["Si", 0.1667, 1.0, 0.0958], ["Si", 0.3333, 0.3333, 0.0958], ["Si", 0.5, 0.6667, 0.0958], ["Si", 0.5, 0.1667, 0.0958], ["Si", 0.6667, 0.5, 0.0958], ["Si", 0.8333, 0.8333, 0.0958], ["Si", 0.6667, 1.0, 0.0958], ["Si", 0.8333, 0.3333, 0.0958], ["Si", 0.0, 0.6667, 0.0958], ["Si", 0.0, 0.1667, 0.0958], ["C", 0.1667, 0.6667, 0.1078], ["C", 0.3333, 0.0, 0.1078], ["C", 0.1667, 0.1667, 0.1078], ["C", 0.3333, 0.5, 0.1078], ["C", 0.5, 0.8333, 0.1078], ["C", 0.5, 0.3333, 0.1078], ["C", 0.6667, 0.6667, 0.1078], ["C", 0.8333, 0.0, 0.1078], ["C", 0.6667, 0.1667, 0.1078], ["C", 0.8333, 0.5, 0.1078], ["C", 0.0, 0.8333, 0.1078], ["C", 0.0, 0.3333, 0.1078], ["Si", 0.1667, 0.6667, 0.1437], ["Si", 0.3333, 0.0, 0.1437], ["Si", 0.1667, 0.1667, 0.1437], ["Si", 0.3333, 0.5, 0.1437], ["Si", 0.5, 0.8333, 0.1437], ["Si", 0.5, 0.3333, 0.1437], ["Si", 0.6667, 0.6667, 0.1437], ["Si", 0.8333, 0.0, 0.1437], ["Si", 0.6667, 0.1667, 0.1437], ["Si", 0.8333, 0.5, 0.1437], ["Si", 0.0, 0.8333, 0.1437], ["Si", 0.0, 0.3333, 0.1437], ["C", 1.0, 0.5, 0.1556], ["C", 0.1667, 0.8333, 0.1556], ["C", 0.0, 0.0, 0.1556], ["C", 0.1667, 0.3333, 0.1556], ["C", 0.3333, 0.6667, 0.1556], ["C", 0.3333, 0.1667, 0.1556], ["C", 0.5, 0.5, 0.1556], ["C", 0.6667, 0.8333, 0.1556], ["C", 0.5, 1.0, 0.1556], ["C", 0.6667, 0.3333, 0.1556], ["C", 0.8333, 0.6667, 0.1556], ["C", 0.8333, 0.1667, 0.1556], ["Si", 1.0, 0.5, 0.1916], ["Si", 0.1667, 0.8333, 0.1916], ["Si", 0.0, 0.0, 0.1916], ["Si", 0.1667, 0.3333, 0.1916], ["Si", 0.3333, 0.6667, 0.1916], ["Si", 0.3333, 0.1667, 0.1916], ["Si", 0.5, 0.5, 0.1916], ["Si", 0.6667, 0.8333, 0.1916], ["Si", 0.5, 1.0, 0.1916], ["Si", 0.6667, 0.3333, 0.1916], ["Si", 0.8333, 0.6667, 0.1916], ["Si", 0.8333, 0.1667, 0.1916], ["C", 0.1667, 0.6667, 0.2036], ["C", 0.3333, 0.0, 0.2036], ["C", 0.1667, 0.1667, 0.2036], ["C", 0.3333, 0.5, 0.2036], ["C", 0.5, 0.8333, 0.2036], ["C", 0.5, 0.3333, 0.2036], ["C", 0.6667, 0.6667, 0.2036], ["C", 0.8333, 0.0, 0.2036], ["C", 0.6667, 0.1667, 0.2036], ["C", 0.8333, 0.5, 0.2036], ["C", 0.0, 0.8333, 0.2036], ["C", 0.0, 0.3333, 0.2036], ["H", 0.1667, 0.6667, 0.224], ["H", 0.3333, 0.0, 0.224], ["H", 0.1667, 0.1667, 0.224], ["H", 0.3333, 0.5, 0.224], ["H", 0.5, 0.8333, 0.224], ["H", 0.5, 0.3333, 0.224], ["H", 0.6667, 0.6667, 0.224], ["H", 0.8333, 0.0, 0.224], ["H", 0.6667, 0.1667, 0.224], ["H", 0.8333, 0.5, 0.224], ["H", 0.0, 0.8333, 0.224], ["H", 0.0, 0.3333, 0.224], ["O", 0.0117, 0.566, 0.6905], ["O", 0.6815, 0.8493, 0.9706], ["Ba", 0.4952, 0.3385, 0.9311], ["Ba", 0.7422, 0.4575, 0.6748], ["Ba", 0.2829, 0.6465, 0.8144], ["O", 0.8315, 0.2877, 0.9187], ["Mg", 0.1658, 0.1814, 0.569], ["Ba", 0.9951, 0.0709, 0.6337], ["O", 0.6566, 0.8188, 0.5535], ["O", 0.6746, 0.3241, 0.9669], ["O", 0.1353, 0.3723, 0.7965], ["O", 0.9966, 0.196, 0.8794], ["O", 0.8388, 0.8264, 0.7555], ["Mg", 0.8182, 0.9841, 0.57], ["O", 0.9565, 0.6118, 0.756], ["O", 0.27, 0.3526, 0.7069], ["Ba", 0.3911, 0.5594, 0.6719], ["O", 0.1724, 0.3655, 0.969], ["O", 0.8031, 0.0848, 0.8021], ["O", 0.1098, 0.4645, 0.7349], ["Ba", 0.7222, 0.065, 0.8838], ["O", 0.3671, 0.17, 0.8964], ["O", 0.6416, 0.2702, 0.7899], ["Ba", 0.5552, 0.0081, 0.6505], ["O", 0.4451, 0.5563, 0.6186], ["Mg", 0.5271, 0.8464, 0.9488], ["O", 0.4538, 0.9737, 0.8185], ["Mg", 0.6623, 0.136, 0.815], ["O", 0.1895, 0.855, 0.5545], ["O", 0.4421, 0.0518, 0.6052], ["Ba", 0.453, 0.1619, 0.8508], ["Mg", 0.3457, 0.5225, 0.9488], ["Mg", 0.9443, 0.5049, 0.7254], ["Ba", 0.7164, 0.8255, 0.7096], ["Mg", 0.1572, 0.5014, 0.5686], ["Ba", 0.3555, 0.6825, 0.8944], ["Ba", 0.6676, 0.4956, 0.7646], ["O", 0.1851, 0.9743, 0.7441], ["O", 0.3441, 0.6814, 0.9685], ["O", 0.6603, 0.6356, 0.6765], ["O", 0.3636, 0.3457, 0.7596], ["O", 0.7626, 0.9734, 0.6059], ["O", 0.552, 0.9836, 0.9214], ["Mg", 0.6648, 0.6832, 0.9533], ["Ba", 0.291, 0.9511, 0.9292], ["O", 0.1534, 0.3551, 0.6514], ["O", 0.1601, 0.556, 0.6037], ["Ba", 0.263, 0.325, 0.8738], ["O", 0.4582, 0.6902, 0.7317], ["O", 0.8294, 0.1128, 0.7402], ["O", 0.1782, 0.3472, 0.5522], ["Ba", 0.3692, 0.2057, 0.7139], ["Mg", 0.361, 0.0271, 0.5705], ["Ba", 0.2572, 0.74, 0.7188], ["Ba", 0.5558, 0.4936, 0.5728], ["O", 0.2145, 0.5297, 0.857], ["O", 0.5137, 0.2026, 0.6728], ["O", 0.9995, 0.0079, 0.5545], ["Ba", 0.9934, 0.6904, 0.5861], ["O", 0.5302, 0.6822, 0.9291], ["Mg", 0.6865, 0.1619, 0.946], ["Mg", 0.3089, 0.4758, 0.7376], ["O", 0.8122, 0.6595, 0.5533], ["O", 0.9923, 0.4972, 0.5531], ["Ba", 0.9631, 0.4352, 0.8758], ["O", 0.3648, 0.7956, 0.674], ["O", 0.7309, 0.3733, 0.7235], ["O", 0.4998, 0.5077, 0.9694], ["O", 0.1949, 0.2355, 0.6038], ["Mg", 0.0034, 0.8045, 0.7518], ["Ba", 0.7317, 0.2455, 0.5877], ["O", 0.8419, 0.1714, 0.969], ["O", 0.3269, 0.1636, 0.9665], ["O", 0.2668, 0.4186, 0.9172], ["Ba", 0.9854, 0.5504, 0.9456], ["O", 0.6509, 0.3367, 0.5525], ["Ba", 0.0237, 0.2039, 0.9309], ["Ba", 0.1306, 0.6864, 0.6477], ["O", 0.2961, 0.2268, 0.8192], ["O", 0.508, 0.0038, 0.5534], ["Ba", 0.019, 0.303, 0.6919], ["Ba", 0.6428, 0.1109, 0.7155], ["Ba", 0.4691, 0.8036, 0.5895], ["Mg", 0.3325, 0.3931, 0.7952], ["O", 0.4745, 0.6009, 0.7999], ["Ba", 0.7211, 0.7041, 0.6299], ["O", 0.8372, 0.1581, 0.5534], ["O", 0.3329, 0.1775, 0.5536], ["O", 0.5129, 0.0036, 0.969], ["O", 0.9981, 0.8159, 0.6312], ["Ba", 0.4251, 0.2596, 0.6284], ["Ba", 0.3711, 0.1028, 0.7852], ["Ba", 0.6401, 0.8469, 0.7778], ["O", 0.7678, 0.0556, 0.68], ["Ba", 0.0499, 0.131, 0.7562], ["O", 0.822, 0.6628, 0.9678], ["Ba", 0.0186, 0.1746, 0.8279], ["Ba", 0.9043, 0.3366, 0.7734], ["O", 0.6829, 0.4526, 0.6118], ["Mg", 0.2304, 0.4281, 0.6176], ["O", 0.1337, 0.6749, 0.91], ["O", 0.1452, 0.811, 0.9686], ["O", 0.3325, 0.6516, 0.5523], ["O", 0.7187, 0.226, 0.8502]]}, "structure_after_r2scan": {"lattice_angstrom": [[9.228, 5.328, 0.0], [-9.228, 5.328, 0.0], [0.0, 0.0, 52.566]], "sites_fractional": [["Si", 0.9963, 0.4988, 0.522], ["Si", 0.17, 0.8357, 0.5231], ["Si", 0.9972, 0.997, 0.5226], ["Si", 0.1647, 0.3325, 0.5209], ["Si", 0.3329, 0.6677, 0.5216], ["Si", 0.3313, 0.1662, 0.5217], ["Si", 0.4978, 0.4998, 0.5125], ["Si", 0.6613, 0.8299, 0.5222], ["Si", 0.5034, 0.001, 0.5222], ["Si", 0.6676, 0.3331, 0.522], ["Si", 0.831, 0.6635, 0.5228], ["Si", 0.8338, 0.1649, 0.5224], ["C", 0.1657, 0.6671, 0.5101], ["C", 0.3354, 0.002, 0.5099], ["C", 0.1647, 0.165, 0.5098], ["C", 0.3307, 0.4997, 0.5085], ["C", 0.4986, 0.8326, 0.5095], ["C", 0.4984, 0.3318, 0.5092], ["C", 0.6663, 0.6666, 0.509], ["C", 0.831, 0.9962, 0.5099], ["C", 0.6683, 0.1673, 0.5098], ["C", 0.8316, 0.4995, 0.5095], ["C", 0.9996, 0.8317, 0.5108], ["C", 0.9991, 0.3329, 0.5096], ["Si", 0.1664, 0.6675, 0.4741], ["Si", 0.3332, 0.9999, 0.474], ["Si", 0.1653, 0.1653, 0.4738], ["Si", 0.3318, 0.5001, 0.4724], ["Si", 0.4997, 0.834, 0.4738], ["Si", 0.4998, 0.3319, 0.4727], ["Si", 0.6678, 0.6678, 0.4727], ["Si", 0.8327, 0.9995, 0.4741], ["Si", 0.6676, 0.1669, 0.474], ["Si", 0.8338, 0.4999, 0.4739], ["Si", 0.0003, 0.8327, 0.4744], ["Si", 0.9991, 0.3327, 0.4739], ["C", 0.1667, 0.5, 0.4616], ["C", 0.3333, 0.8333, 0.4616], ["C", 0.1667, 1.0, 0.4616], ["C", 0.3333, 0.3333, 0.4616], ["C", 0.5, 0.6667, 0.4616], ["C", 0.5, 0.1667, 0.4616], ["C", 0.6667, 0.5, 0.4616], ["C", 0.8333, 0.8333, 0.4616], ["C", 0.6667, 1.0, 0.4616], ["C", 0.8333, 0.3333, 0.4616], ["C", 0.0, 0.6667, 0.4616], ["C", 0.0, 0.1667, 0.4616], ["Si", 0.1667, 0.5, 0.4255], ["Si", 0.3333, 0.8333, 0.4255], ["Si", 0.1667, 1.0, 0.4255], ["Si", 0.3333, 0.3333, 0.4255], ["Si", 0.5, 0.6667, 0.4255], ["Si", 0.5, 0.1667, 0.4255], ["Si", 0.6667, 0.5, 0.4255], ["Si", 0.8333, 0.8333, 0.4255], ["Si", 0.6667, 1.0, 0.4255], ["Si", 0.8333, 0.3333, 0.4255], ["Si", 0.0, 0.6667, 0.4255], ["Si", 0.0, 0.1667, 0.4255], ["C", 0.1667, 0.6667, 0.4135], ["C", 0.3333, 0.0, 0.4135], ["C", 0.1667, 0.1667, 0.4135], ["C", 0.3333, 0.5, 0.4135], ["C", 0.5, 0.8333, 0.4135], ["C", 0.5, 0.3333, 0.4135], ["C", 0.6667, 0.6667, 0.4135], ["C", 0.8333, 0.0, 0.4135], ["C", 0.6667, 0.1667, 0.4135], ["C", 0.8333, 0.5, 0.4135], ["C", 0.0, 0.8333, 0.4135], ["C", 0.0, 0.3333, 0.4135], ["Si", 0.1667, 0.6667, 0.3776], ["Si", 0.3333, 0.0, 0.3776], ["Si", 0.1667, 0.1667, 0.3776], ["Si", 0.3333, 0.5, 0.3776], ["Si", 0.5, 0.8333, 0.3776], ["Si", 0.5, 0.3333, 0.3776], ["Si", 0.6667, 0.6667, 0.3776], ["Si", 0.8333, 0.0, 0.3776], ["Si", 0.6667, 0.1667, 0.3776], ["Si", 0.8333, 0.5, 0.3776], ["Si", 0.0, 0.8333, 0.3776], ["Si", 0.0, 0.3333, 0.3776], ["C", 1.0, 0.5, 0.3658], ["C", 0.1667, 0.8333, 0.3658], ["C", 0.0, 0.0, 0.3658], ["C", 0.1667, 0.3333, 0.3658], ["C", 0.3333, 0.6667, 0.3658], ["C", 0.3333, 0.1667, 0.3658], ["C", 0.5, 0.5, 0.3658], ["C", 0.6667, 0.8333, 0.3658], ["C", 0.5, 1.0, 0.3658], ["C", 0.6667, 0.3333, 0.3658], ["C", 0.8333, 0.6667, 0.3658], ["C", 0.8333, 0.1667, 0.3658], ["Si", 1.0, 0.5, 0.3297], ["Si", 0.1667, 0.8333, 0.3297], ["Si", 0.0, 0.0, 0.3297], ["Si", 0.1667, 0.3333, 0.3297], ["Si", 0.3333, 0.6667, 0.3297], ["Si", 0.3333, 0.1667, 0.3297], ["Si", 0.5, 0.5, 0.3297], ["Si", 0.6667, 0.8333, 0.3297], ["Si", 0.5, 1.0, 0.3297], ["Si", 0.6667, 0.3333, 0.3297], ["Si", 0.8333, 0.6667, 0.3297], ["Si", 0.8333, 0.1667, 0.3297], ["C", 0.1667, 0.6667, 0.3177], ["C", 0.3333, 0.0, 0.3177], ["C", 0.1667, 0.1667, 0.3177], ["C", 0.3333, 0.5, 0.3177], ["C", 0.5, 0.8333, 0.3177], ["C", 0.5, 0.3333, 0.3177], ["C", 0.6667, 0.6667, 0.3177], ["C", 0.8333, 0.0, 0.3177], ["C", 0.6667, 0.1667, 0.3177], ["C", 0.8333, 0.5, 0.3177], ["C", 0.0, 0.8333, 0.3177], ["C", 0.0, 0.3333, 0.3177], ["H", 0.1667, 0.6667, 0.2974], ["H", 0.3333, 0.0, 0.2974], ["H", 0.1667, 0.1667, 0.2974], ["H", 0.3333, 0.5, 0.2974], ["H", 0.5, 0.8333, 0.2974], ["H", 0.5, 0.3333, 0.2974], ["H", 0.6667, 0.6667, 0.2974], ["H", 0.8333, 0.0, 0.2974], ["H", 0.6667, 0.1667, 0.2974], ["H", 0.8333, 0.5, 0.2974], ["H", 0.0, 0.8333, 0.2974], ["H", 0.0, 0.3333, 0.2974], ["Si", 0.0006, 0.5001, 0.0078], ["Si", 0.1659, 0.8329, 0.9983], ["Si", 0.0007, 0.0015, 0.0065], ["Si", 0.1696, 0.3423, 0.9989], ["Si", 0.3385, 0.67, 0.999], ["Si", 0.3332, 0.1645, 0.9967], ["Si", 0.4996, 0.4984, 0.0], ["Si", 0.6682, 0.8354, 0.0008], ["Si", 0.5019, 0.0011, 0.9992], ["Si", 0.6656, 0.3282, 0.9974], ["Si", 0.8312, 0.6675, 0.9983], ["Si", 0.8331, 0.1675, 0.9991], ["C", 0.1692, 0.668, 0.0118], ["C", 0.3323, 0.9993, 0.0108], ["C", 0.1684, 0.1709, 0.0105], ["C", 0.3352, 0.5024, 0.0121], ["C", 0.5012, 0.835, 0.0122], ["C", 0.5002, 0.3309, 0.0106], ["C", 0.6673, 0.6667, 0.012], ["C", 0.8346, 0.0026, 0.0126], ["C", 0.6681, 0.1672, 0.0118], ["C", 0.832, 0.5003, 0.011], ["C", 0.9992, 0.8328, 0.0115], ["C", 1.0, 0.3324, 0.0124], ["Si", 0.1687, 0.6678, 0.0483], ["Si", 0.3336, 0.0004, 0.0469], ["Si", 0.1683, 0.1682, 0.0478], ["Si", 0.3341, 0.5009, 0.0476], ["Si", 0.4999, 0.833, 0.0477], ["Si", 0.4999, 0.3316, 0.0468], ["Si", 0.6664, 0.6664, 0.0476], ["Si", 0.8325, 0.0002, 0.0486], ["Si", 0.6662, 0.1667, 0.0473], ["Si", 0.8313, 0.4994, 0.048], ["Si", 0.9996, 0.8329, 0.0481], ["Si", 0.9998, 0.3325, 0.0486], ["C", 0.1667, 0.5, 0.0598], ["C", 0.3333, 0.8333, 0.0598], ["C", 0.1667, 1.0, 0.0598], ["C", 0.3333, 0.3333, 0.0598], ["C", 0.5, 0.6667, 0.0598], ["C", 0.5, 0.1667, 0.0598], ["C", 0.6667, 0.5, 0.0598], ["C", 0.8333, 0.8333, 0.0598], ["C", 0.6667, 1.0, 0.0598], ["C", 0.8333, 0.3333, 0.0598], ["C", 0.0, 0.6667, 0.0598], ["C", 0.0, 0.1667, 0.0598], ["Si", 0.1667, 0.5, 0.0958], ["Si", 0.3333, 0.8333, 0.0958], ["Si", 0.1667, 1.0, 0.0958], ["Si", 0.3333, 0.3333, 0.0958], ["Si", 0.5, 0.6667, 0.0958], ["Si", 0.5, 0.1667, 0.0958], ["Si", 0.6667, 0.5, 0.0958], ["Si", 0.8333, 0.8333, 0.0958], ["Si", 0.6667, 1.0, 0.0958], ["Si", 0.8333, 0.3333, 0.0958], ["Si", 0.0, 0.6667, 0.0958], ["Si", 0.0, 0.1667, 0.0958], ["C", 0.1667, 0.6667, 0.1078], ["C", 0.3333, 0.0, 0.1078], ["C", 0.1667, 0.1667, 0.1078], ["C", 0.3333, 0.5, 0.1078], ["C", 0.5, 0.8333, 0.1078], ["C", 0.5, 0.3333, 0.1078], ["C", 0.6667, 0.6667, 0.1078], ["C", 0.8333, 0.0, 0.1078], ["C", 0.6667, 0.1667, 0.1078], ["C", 0.8333, 0.5, 0.1078], ["C", 0.0, 0.8333, 0.1078], ["C", 0.0, 0.3333, 0.1078], ["Si", 0.1667, 0.6667, 0.1437], ["Si", 0.3333, 0.0, 0.1437], ["Si", 0.1667, 0.1667, 0.1437], ["Si", 0.3333, 0.5, 0.1437], ["Si", 0.5, 0.8333, 0.1437], ["Si", 0.5, 0.3333, 0.1437], ["Si", 0.6667, 0.6667, 0.1437], ["Si", 0.8333, 0.0, 0.1437], ["Si", 0.6667, 0.1667, 0.1437], ["Si", 0.8333, 0.5, 0.1437], ["Si", 0.0, 0.8333, 0.1437], ["Si", 0.0, 0.3333, 0.1437], ["C", 1.0, 0.5, 0.1556], ["C", 0.1667, 0.8333, 0.1556], ["C", 0.0, 0.0, 0.1556], ["C", 0.1667, 0.3333, 0.1556], ["C", 0.3333, 0.6667, 0.1556], ["C", 0.3333, 0.1667, 0.1556], ["C", 0.5, 0.5, 0.1556], ["C", 0.6667, 0.8333, 0.1556], ["C", 0.5, 1.0, 0.1556], ["C", 0.6667, 0.3333, 0.1556], ["C", 0.8333, 0.6667, 0.1556], ["C", 0.8333, 0.1667, 0.1556], ["Si", 1.0, 0.5, 0.1916], ["Si", 0.1667, 0.8333, 0.1916], ["Si", 0.0, 0.0, 0.1916], ["Si", 0.1667, 0.3333, 0.1916], ["Si", 0.3333, 0.6667, 0.1916], ["Si", 0.3333, 0.1667, 0.1916], ["Si", 0.5, 0.5, 0.1916], ["Si", 0.6667, 0.8333, 0.1916], ["Si", 0.5, 1.0, 0.1916], ["Si", 0.6667, 0.3333, 0.1916], ["Si", 0.8333, 0.6667, 0.1916], ["Si", 0.8333, 0.1667, 0.1916], ["C", 0.1667, 0.6667, 0.2036], ["C", 0.3333, 0.0, 0.2036], ["C", 0.1667, 0.1667, 0.2036], ["C", 0.3333, 0.5, 0.2036], ["C", 0.5, 0.8333, 0.2036], ["C", 0.5, 0.3333, 0.2036], ["C", 0.6667, 0.6667, 0.2036], ["C", 0.8333, 0.0, 0.2036], ["C", 0.6667, 0.1667, 0.2036], ["C", 0.8333, 0.5, 0.2036], ["C", 0.0, 0.8333, 0.2036], ["C", 0.0, 0.3333, 0.2036], ["H", 0.1667, 0.6667, 0.224], ["H", 0.3333, 0.0, 0.224], ["H", 0.1667, 0.1667, 0.224], ["H", 0.3333, 0.5, 0.224], ["H", 0.5, 0.8333, 0.224], ["H", 0.5, 0.3333, 0.224], ["H", 0.6667, 0.6667, 0.224], ["H", 0.8333, 0.0, 0.224], ["H", 0.6667, 0.1667, 0.224], ["H", 0.8333, 0.5, 0.224], ["H", 0.0, 0.8333, 0.224], ["H", 0.0, 0.3333, 0.224], ["O", 0.0083, 0.5498, 0.6919], ["O", 0.6813, 0.8468, 0.9703], ["Ba", 0.4912, 0.3328, 0.931], ["Ba", 0.7359, 0.4316, 0.6759], ["Ba", 0.2836, 0.6249, 0.8151], ["O", 0.83, 0.2785, 0.9185], ["Mg", 0.1651, 0.1775, 0.5687], ["Ba", 0.99, 0.0623, 0.6333], ["O", 0.6554, 0.8164, 0.5529], ["O", 0.6757, 0.3235, 0.9667], ["O", 0.1313, 0.345, 0.8], ["O", 0.9983, 0.1838, 0.88], ["O", 0.8428, 0.807, 0.7549], ["Mg", 0.8176, 0.9797, 0.5695], ["O", 0.9425, 0.5767, 0.7584], ["O", 0.2749, 0.3359, 0.7072], ["Ba", 0.3873, 0.5382, 0.6724], ["O", 0.1708, 0.3656, 0.9688], ["O", 0.8021, 0.0492, 0.7998], ["O", 0.1159, 0.4546, 0.7362], ["Ba", 0.7235, 0.05, 0.885], ["O", 0.3646, 0.1611, 0.8962], ["O", 0.6339, 0.2263, 0.7868], ["Ba", 0.5524, 0.9906, 0.6515], ["O", 0.4437, 0.5477, 0.618], ["Mg", 0.526, 0.8425, 0.9488], ["O", 0.4483, 0.9364, 0.8175], ["Mg", 0.657, 0.0979, 0.813], ["O", 0.1865, 0.8512, 0.5541], ["O", 0.4398, 0.0448, 0.6045], ["Ba", 0.444, 0.1226, 0.8511], ["Mg", 0.3468, 0.5183, 0.9489], ["Mg", 0.9425, 0.484, 0.7264], ["Ba", 0.7198, 0.8064, 0.7092], ["Mg", 0.1558, 0.4965, 0.5684], ["Ba", 0.3511, 0.6744, 0.8952], ["Ba", 0.657, 0.454, 0.7643], ["O", 0.189, 0.932, 0.7446], ["O", 0.3448, 0.679, 0.9681], ["O", 0.6584, 0.6146, 0.6765], ["O", 0.3516, 0.3107, 0.7613], ["O", 0.7607, 0.9658, 0.6053], ["O", 0.5438, 0.9737, 0.9207], ["Mg", 0.6651, 0.6795, 0.9535], ["Ba", 0.2889, 0.9463, 0.9297], ["O", 0.1475, 0.3436, 0.6513], ["O", 0.1576, 0.5479, 0.6036], ["Ba", 0.2672, 0.3172, 0.8722], ["O", 0.4641, 0.6682, 0.7349], ["O", 0.8628, 0.118, 0.7368], ["O", 0.1781, 0.3437, 0.5519], ["Ba", 0.3597, 0.1751, 0.714], ["Mg", 0.3582, 0.0217, 0.57], ["Ba", 0.2606, 0.7226, 0.7196], ["Ba", 0.5538, 0.4846, 0.5734], ["O", 0.2144, 0.5216, 0.8585], ["O", 0.5052, 0.1784, 0.6736], ["O", 0.999, 0.006, 0.554], ["Ba", 0.9935, 0.685, 0.5858], ["O", 0.534, 0.6798, 0.9286], ["Mg", 0.6872, 0.1593, 0.9463], ["Mg", 0.307, 0.4508, 0.7389], ["O", 0.8107, 0.6564, 0.5531], ["O", 0.9934, 0.496, 0.5528], ["Ba", 0.9601, 0.4185, 0.8759], ["O", 0.3625, 0.7731, 0.6745], ["O", 0.729, 0.35, 0.7236], ["O", 0.4997, 0.5047, 0.9692], ["O", 0.193, 0.2269, 0.6037], ["Mg", 0.9999, 0.7711, 0.7526], ["Ba", 0.7248, 0.2351, 0.5875], ["O", 0.8436, 0.1694, 0.9687], ["O", 0.3219, 0.1597, 0.9662], ["O", 0.2723, 0.413, 0.917], ["Ba", 0.9867, 0.5401, 0.9468], ["O", 0.6509, 0.3335, 0.5523], ["Ba", 0.0299, 0.1995, 0.9306], ["Ba", 0.1246, 0.6698, 0.6486], ["O", 0.2882, 0.1899, 0.8211], ["O", 0.5066, 0.0008, 0.553], ["Ba", 0.0192, 0.2826, 0.6939], ["Ba", 0.6466, 0.0901, 0.7189], ["Ba", 0.4694, 0.7997, 0.5893], ["Mg", 0.3248, 0.3583, 0.7973], ["O", 0.4699, 0.5641, 0.8029], ["Ba", 0.7184, 0.689, 0.6304], ["O", 0.8364, 0.1551, 0.5531], ["O", 0.3325, 0.1745, 0.5532], ["O", 0.5134, 0.0022, 0.9687], ["O", 0.9968, 0.8068, 0.631], ["Ba", 0.4178, 0.2432, 0.6289], ["Ba", 0.3611, 0.0659, 0.7849], ["Ba", 0.6268, 0.796, 0.7783], ["O", 0.7596, 0.0339, 0.6808], ["Ba", 0.0347, 0.0878, 0.7603], ["O", 0.824, 0.6617, 0.9676], ["Ba", 0.0036, 0.1393, 0.8292], ["Ba", 0.9169, 0.3207, 0.774], ["O", 0.6754, 0.4375, 0.6121], ["Mg", 0.2287, 0.4202, 0.6177], ["O", 0.1208, 0.6583, 0.9101], ["O", 0.1437, 0.8083, 0.9685], ["O", 0.33, 0.6487, 0.5521], ["O", 0.7148, 0.1906, 0.8482]]}, "definitions": "The barrier for holes is the channel's valence edge less the insulator's, and that for electrons is the insulator's conduction edge less the channel's. By our own rule, the glass's valence edge passes over one filled level for every 20 anions, which in oxides usually puts it 0.2 to 0.7 eV under the highest, and with nitrogen can put it further. Its conduction edge passes over up to as many empty levels that are spread over fewer than ten atoms.", "run_times": ["r²SCAN and HSE06 on the channel's crystal (8 atoms): 8 s on 16 vCPUs (Intel Xeon).", "melt, quench and vibrations of the glass with PET-MAD, 6 runs (100 atoms): 1,374 to 1,744 s each on 4 vCPUs (AMD EPYC).", "r²SCAN relaxation of the glass in the DFT code, 6 runs (100 atoms): 311 to 1,390 s each on 16 vCPUs (AMD EPYC, Intel Xeon).", "levels of the glass in the DFT code, once with HSE06 and twice with dielectric-dependent PBE0, 6 runs (100 atoms): 330 to 751 s each on 16 vCPUs (AMD EPYC, Intel Xeon).", "melt and quench of the insulator on the channel with PET-MAD, 10 runs (272 atoms): 622 to 1,940 s each on 16 vCPUs (AMD EPYC, Intel Xeon).", "r²SCAN relaxation of the stack in the DFT code, 10 runs (368 atoms): 231 to 931 s each on 16 vCPUs (AMD EPYC, Intel Xeon)."]}